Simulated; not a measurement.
{"formula": "NiRhPtZn", "space_group": "F-43m", "property": "Bader charges", "method": {"name": "r²SCAN, with Bader's analysis of the density", "program": "our DFT code", "known_error": "In our tests on over 100 crystals, our DFT code's and VASP's mean charges of an element differed by 0.01 e in the median, and by about 0.3 e at most, in perchlorates, where our DFT code's match a calculation with all the electrons."}, "notes": ["A Bader charge is not an oxidation state: in a salt it's usually smaller, and in an alloy it also counts how the atoms share the space.", "Our own script averages the atoms' charges, and gives any maximum of the density on a bond between two like atoms of a non-metal or metalloid to those atoms.", "Electrons between the atoms, as in an electride, count as an atom's unless the density has a maximum there.", "The values leave out spin–orbit coupling.", "The remaining notes are on the crystal's structure and ground state.", "r²SCAN can give a metal moments that are too large, or that the real one lacks, and can choose the wrong order."], "values": {"mean_charges_e": {"Ni": 0.38, "Rh": -0.23, "Pt": -0.72, "Zn": 0.57}, "mean_basin_volumes_Å3": {"Ni": 10.1, "Rh": 15.2, "Pt": 17.8, "Zn": 9.9}}, "structure": {"cell": {"a": 5.962}, "sites": [["Ni", "4a", 0, 0, 0], ["Rh", "4c", 0.25, 0.25, 0.25], ["Pt", "4d", 0.75, 0.75, 0.75], ["Zn", "4b", 0.5, 0.5, 0.5]], "relaxed_in": "r²SCAN", "starting_structure": "a calculated one from the Alexandria database"}, "ground_state": {"method": "r²SCAN", "program": "our DFT code", "energy_above_hull_meV_per_atom": 50, "magnetic_order": "ferromagnetic"}, "run_times": {"this_property": ["Our DFT code, r²SCAN single point with Bader charges (4 atoms, 16×16×16 k-mesh, spin-polarised): 66 s on 4 vCPUs (Intel Xeon)."]}}